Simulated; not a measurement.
{"formula": "Ca3WO6", "space_group": "P2_1/c", "property": "relaxed structure and ground state", "method": {"name": "vdW-DF3-opt2", "program": "VASP 6.6.1", "in_general": "The crystal is relaxed with density functional theory in VASP, a plane-wave PAW code, using vdW-DF3-opt2, a nonlocal van der Waals functional, with spin. DFT starts from a learned potential's guess (PET-MAD or PET-OMat) where that lies near the starting structure, and from the starting structure too where the guess goes far. A few collinear magnetic orders are tried wherever a moment survives, and the relaxation keeps the starting symmetry unless such an order lowers it. All this is at 0 K, for perfectly ordered crystals, without zero-point energy, spin–orbit coupling or a Hubbard U. VASP gives the energies, forces and stresses, and our own optimiser moves the atoms and the cell, with the stress corrected for the finite cutoff."}, "values": {"volume_Å3_per_atom": 12.79, "density_g_per_cm3": 5.2, "formation_energy_eV_per_atom": -3.053, "band_gap_eV": 3.18, "least_direct_gap_eV": 3.38, "magnetic_order": "none"}, "structure": {"cell": {"a": 5.515, "b": 5.812, "c": 9.673, "beta": 124.43}, "sites": [["Ca", "2a", 0, 0, 0], ["Ca", "4e", 0.2261, 0.0596, 0.743], ["W", "2d", 0.5, 0, 0.5], ["O", "4e", 0.163, 0.1757, 0.4488], ["O", "4e", 0.2598, 0.7236, 0.4269], ["O", "4e", 0.3922, 0.0555, 0.2743]], "relaxed_in": "vdW-DF3-opt2", "starting_structure": "a measured one from the Crystallography Open Database", "before_relaxation": {"space_group": "P2_1/c", "cell": {"a": 5.552, "b": 5.81, "c": 9.728, "beta": 124.61}, "sites": [["Ca", "2a", 0, 0, 0], ["Ca", "4e", 0.2294, 0.0569, 0.7442], ["W", "2d", 0.5, 0, 0.5], ["O", "4e", 0.1676, 0.1755, 0.4505], ["O", "4e", 0.2641, 0.7248, 0.4306], ["O", "4e", 0.387, 0.0526, 0.2746]]}}, "measured": ["Measured at an unlisted temperature: a = 5.552 Å, b = 5.810 Å, c = 9.728 Å and β = 124.61° (Day et al., Journal of Solid State Chemistry, 2011; COD 1563081). The relaxed volume is 1.0% smaller. In the measured cell, the relaxed fractional coordinates put every atom within 0.04 Å of its measured place."], "notes_on_the_results": {"notes": ["Relaxed Ca₃WO₆: space group P2_1/c, 20 atoms in the primitive cell, 12.79 Å³ per atom, 5.20 g/cm³", "Neighbours: Ca1 has 6 O (2 at 2.26, 2 at 2.31 and 2 at 2.32 Å) [CaO₆ octahedron, angles 85 to 95°]. Ca2 has 8 O at 2.30 to 2.98 Å [1 more O at 3.38 Å]. W has 6 O (2 at 1.92 and 4 at 1.94 Å) [WO₆ octahedron]. O1 has 1 W at 1.92 Å and 4 Ca (2 at 2.26 to 2.33 and 2 at 2.69 to 2.75 Å). O2 has 1 W at 1.94 Å and 4 Ca (3 at 2.32 to 2.55 and 1 at 2.98 Å). O3 has 1 W at 1.94 Å and 3 Ca (1 at 2.30, 1 at 2.31 and 1 at 2.37 Å). The shortest Ca–Ca distance is 3.21 Å and Ca–W 3.28 Å.", "Formation energy: −3.053 eV per atom, from fcc Ca (space group Fm-3m), bcc W (space group Im-3m) and O₂ molecules.", "Magnetism: no moments survive from a start with parallel spins.", "Band gap (vdW-DF3-opt2): 3.18 eV, indirect, from the zone-boundary point k = (0.5, 0, 0) to Γ. The least direct gap is 3.38 eV, at Γ. Here k is in the reciprocal axes of the conventional cell."]}, "run_times": {"this_calculation": ["VASP, vdW-DF3-opt2 single point, 2 runs (20 atoms): 2.0 min (24 k-points, spin-polarised, light settings) and 2.1 min (90 k-points) on 32 vCPUs (AMD EPYC).", "The learned potential PET-OMat, finite-difference Hessian to precondition DFT's relaxation (20 atoms): 9 s on 4 vCPUs (Intel Xeon).", "VASP, vdW-DF3-opt2 relaxation (20 atoms, 24 k-points, 3 steps): 2.8 min on 32 vCPUs (AMD EPYC).", "VASP, vdW-DF3-opt2 single point with band energies (20 atoms, 36 k-points, bands at 147 k-points): 4.0 min on 32 vCPUs (AMD EPYC).", "Together these used 5.8 vCPU-hours."]}}